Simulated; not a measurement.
{"material": "amorphous SiO₂/largely crystalline HfO₂ with an oxide layer of 75% V and 25% Ta", "family": "dipole layers between amorphous silica and largely crystalline hafnia", "design": {"dopant": "Ta", "codopant": "V", "share": 75}, "added_cations_1e14_per_cm2": {"Ta": 1.81, "V": 5.44}, "method": "Learned potentials made this structure. NEP89 quenched the two films, and PET-MAD relaxed them, and then, with every mass set to 25 u, melted the middle of the stack at 5000 K, held it at 3200 K for 4.5 ps, cooled it to 1400 K in 9 ps and then to 100 K, and relaxed it. r²SCAN at 500 eV (PAW, Γ point, dipole correction) then relaxed it for up to 12 steps, towards 0.12 eV/Å. Atoms tagged 0 stayed where the potentials put them, and those tagged 2 moved as one body. The undoped stacks' and crystalline oxides' values were calculated beforehand in the DFT code, with the same PAW files. A threshold shift is the vacuum step of a blank, which is the same stack with a layer of HfO₂, less this stack's.", "check_against_measurements": "This method missed its check: for six elements, differences between mean shifts were 0.32 V off, where 0.25 was allowed and predicting no change gives 0.44. That supports a large change's direction, and not its size. The other quantities are unchecked. No measured shift was compared for V.", "limits": "There is no silicon channel, gate metal or fixed charge, and the layer was put at the interface by hand. The potentials have no explicit long-range electrostatics. PET-MAD's energies favour large dipoles more than r²SCAN's do, so it probably exaggerates differences between layers. The slab's free faces can set its gap. The melt's height is fixed by an assumed volume for each oxide, which the added thickness mostly repeats.", "note": "This is one small glass. Its step scatters from glass to glass by 0.6 to 1.2 V, depending on the layer, so only the mean of many is a prediction. A state's shares are as the DFT code divides it among the atoms, and another division would give other shares.", "zero_of_the_shifts": "The blank only adds HfO₂ to HfO₂, which should shift nothing, yet its vacuum step lies 0.26 ± 0.05 V from that of the stack with no layer, for an unknown cause. So the zero of these shifts is unsure by about that much, and those from the blank were mostly more negative than the measured ones.", "threshold_shift_of_all_cells_V": {"mean": -0.383, "standard_error": 0.068, "cells": 124, "mean_from_the_stack_with_no_layer": -0.123}, "r2SCAN": {"vacuum_step_hafnia_less_silica_eV": -0.997, "slab_gap_eV": 2.039, "highest_filled_state_shares": {"O": 0.94, "Si": 0.0, "Hf": 0.06, "Ta": 0.0, "V": 0.0}, "lowest_empty_state_shares": {"O": 0.21, "Si": 0.0, "Hf": 0.02, "Ta": 0.02, "V": 0.75}, "threshold_shift_V": -0.294, "largest_force_left_eV_per_angstrom": 0.088, "dopants": {"Ta": {"effective_coordination_number": 5.33, "oxygen_bond_angstrom": 1.957, "share_of_its_oxygens_on_Si": 0.08, "share_of_its_oxygens_on_Hf": 0.42}, "V": {"effective_coordination_number": 3.9, "oxygen_bond_angstrom": 1.729, "share_of_its_oxygens_on_Si": 0.13, "share_of_its_oxygens_on_Hf": 0.48}}, "Si_O_Si_bridges": 46, "oxygens_on_one_Si": 4, "O_O_bonds": 0}, "structure_from_the_learned_potentials": {"cell_angstrom": [10.5, 10.5, 30.0], "elements": "O Si O Si O O O Si Si Si Si O O O O O O O Si O O O O O O O O Si Si O O O Si Si Si Si O O O O O Si O Si Si O O Si O O O Si Si Si O O Si O O O O O O O O O O Si Si O O Si O O O Hf Hf O O O O Hf Hf O O Hf O O O Hf Hf O Hf O O O O O O Hf Hf Hf O Hf Hf O O O O O O O O O Hf Hf Hf O O O O Hf Hf O O O Hf O O Hf O Hf Hf O Hf O O O O Hf O O O O O Ta O O O V O Ta O V O O O O O O O O V O V V O O O O O V", "tags": "0001110010001000011100110010001011000011000011100001111111001111101111101221112211222212211111211122221112111111111222212222221111212121221222221111111111111111111111111111", "positions_angstrom": [[5.39, 8.342, 5.81], [2.246, 3.444, 5.894], [2.34, 6.485, 7.878], [2.593, 10.142, 12.536], [8.975, 5.936, 9.998], [4.898, 3.891, 17.335], [1.194, 2.421, 5.176], [0.856, 8.887, 6.392], [7.642, 5.089, 9.912], [4.861, 2.137, 6.509], [2.404, 6.354, 6.249], [0.125, 1.775, 7.502], [9.694, 9.12, 10.569], [1.341, 10.381, 5.955], [5.27, 7.155, 8.126], [6.27, 3.005, 6.52], [5.158, 4.375, 8.369], [3.385, 3.24, 10.26], [2.386, 2.122, 10.943], [6.078, 6.4, 12.918], [3.773, 2.955, 5.602], [7.704, 4.504, 8.404], [7.348, 9.327, 19.388], [3.96, 6.338, 11.338], [3.962, 6.274, 5.88], [1.108, 8.76, 7.99], [2.615, 8.198, 9.893], [6.443, 4.4, 7.373], [5.823, 9.786, 6.424], [7.312, 9.922, 5.835], [7.825, 0.39, 10.317], [1.628, 7.661, 5.654], [5.395, 5.67, 11.675], [6.436, 3.051, 11.471], [0.986, 2.712, 8.482], [5.941, 8.342, 8.981], [6.418, 5.698, 6.381], [5.719, 9.681, 8.053], [3.113, 0.789, 11.505], [1.008, 9.889, 12.355], [4.353, 1.982, 8.06], [0.433, 1.247, 5.998], [5.031, 0.62, 5.95], [8.786, 10.09, 6.388], [9.981, 9.34, 12.209], [5.17, 8.495, 10.382], [3.423, 8.748, 12.281], [1.553, 7.498, 8.892], [9.752, 8.802, 6.125], [9.444, 0.815, 5.536], [1.853, 4.984, 5.559], [10.435, 3.156, 12.262], [10.4, 5.192, 10.125], [3.777, 7.91, 10.944], [8.874, 10.431, 12.655], [1.49, 2.657, 12.185], [8.327, 1.084, 11.69], [5.808, 2.45, 10.118], [0.121, 3.906, 9.129], [8.699, 10.322, 8.003], [7.538, 8.356, 9.286], [6.318, 5.908, 10.346], [5.352, 4.09, 12.089], [0.799, 6.486, 9.858], [1.477, 1.73, 9.662], [2.088, 3.343, 7.493], [0.021, 4.642, 11.63], [8.507, 9.656, 9.506], [4.62, 3.062, 9.208], [7.731, 3.921, 11.024], [7.06, 1.867, 12.374], [5.295, 6.881, 6.524], [4.919, 9.563, 18.595], [7.861, 0.659, 24.819], [7.533, 9.409, 23.006], [5.061, 6.114, 20.726], [6.608, 9.275, 17.459], [5.928, 5.826, 18.864], [10.302, 0.664, 24.769], [5.004, 9.416, 22.81], [3.911, 7.896, 20.617], [2.134, 4.586, 19.268], [1.17, 4.159, 23.295], [2.61, 4.158, 24.821], [5.051, 7.664, 24.768], [9.007, 5.909, 24.395], [0.826, 6.22, 19.046], [7.861, 4.159, 24.824], [2.284, 2.409, 23.007], [0.18, 2.271, 20.561], [3.276, 10.198, 17.378], [3.507, 6.102, 17.915], [7.447, 2.595, 20.474], [3.837, 0.294, 20.803], [2.611, 0.658, 24.821], [0.194, 1.173, 18.582], [8.951, 7.393, 20.713], [8.971, 1.137, 20.572], [7.533, 2.41, 23.008], [3.755, 5.908, 24.396], [3.756, 9.408, 24.395], [6.42, 4.161, 23.296], [9.576, 2.078, 11.4], [10.007, 5.748, 20.736], [9.135, 9.319, 20.363], [2.283, 9.409, 23.007], [3.748, 4.587, 20.458], [6.4, 0.753, 21.229], [5.55, 2.255, 19.346], [1.063, 4.306, 21.157], [2.413, 2.506, 19.811], [6.24, 4.132, 21.221], [9.71, 3.27, 13.709], [7.313, 3.041, 15.79], [4.18, 2.328, 20.734], [1.17, 0.659, 23.296], [9.007, 2.41, 24.397], [10.302, 4.164, 24.765], [10.256, 2.416, 22.811], [1.105, 7.801, 21.231], [7.862, 7.659, 24.82], [1.171, 7.659, 23.293], [9.006, 9.409, 24.395], [2.611, 7.658, 24.819], [10.255, 9.418, 22.809], [10.254, 5.918, 22.81], [5.52, 9.478, 20.575], [7.018, 0.675, 17.216], [9.013, 3.964, 20.775], [0.946, 7.953, 17.825], [2.283, 5.908, 23.006], [2.362, 9.286, 20.8], [6.42, 7.659, 23.295], [2.146, 1.418, 16.892], [6.42, 0.659, 23.294], [2.19, 8.836, 16.493], [7.533, 5.908, 23.009], [10.302, 7.664, 24.766], [6.314, 7.671, 21.232], [3.756, 2.408, 24.397], [5.006, 2.415, 22.812], [5.051, 4.163, 24.768], [5.052, 0.661, 24.767], [5.004, 5.918, 22.811], [10.104, 2.805, 16.392], [6.399, 2.414, 17.42], [3.168, 10.392, 14.032], [5.962, 8.906, 13.968], [9.76, 8.206, 13.374], [8.893, 2.537, 15.141], [4.848, 9.64, 16.111], [6.044, 6.825, 14.759], [0.284, 3.579, 18.884], [0.727, 2.386, 17.627], [1.088, 0.497, 21.201], [5.376, 5.326, 15.515], [10.333, 7.391, 16.151], [8.179, 8.933, 15.943], [10.022, 8.973, 18.692], [8.862, 0.983, 14.994], [2.128, 9.372, 18.864], [2.177, 3.833, 17.351], [5.053, 5.768, 17.409], [4.576, 1.492, 16.955], [3.459, 2.835, 16.532], [9.127, 7.87, 15.062], [6.005, 7.356, 16.765], [8.004, 6.579, 14.858], [3.434, 3.087, 14.983], [4.076, 7.478, 14.724], [7.757, 3.017, 18.536], [4.403, 9.117, 14.514]]}, "structure_after_r2SCAN": {"cell_angstrom": [10.5, 10.5, 30.0], "elements": "O Si O Si O O O Si Si Si Si O O O O O O O Si O O O O O O O O Si Si O O O Si Si Si Si O O O O O Si O Si Si O O Si O O O Si Si Si O O Si O O O O O O O O O O Si Si O O Si O O O Hf Hf O O O O Hf Hf O O Hf O O O Hf Hf O Hf O O O O O O Hf Hf Hf O Hf Hf O O O O O O O O O Hf Hf Hf O O O O Hf Hf O O O Hf O O Hf O Hf Hf O Hf O O O O Hf O O O O O Ta O O O V O Ta O V O O O O O O O O V O V V O O O O O V", "tags": "0001110010001000011100110010001011000011000011100001111111001111101111101221112211222212211111211122221112111111111222212222221111212121221222221111111111111111111111111111", "positions_angstrom": [[5.39, 8.342, 5.81], [2.246, 3.444, 5.894], [2.34, 6.485, 7.878], [2.702, 10.223, 12.49], [8.964, 5.92, 10.018], [5.435, 4.289, 17.43], [1.194, 2.421, 5.176], [0.856, 8.887, 6.392], [7.639, 5.068, 9.921], [4.861, 2.137, 6.509], [2.404, 6.354, 6.249], [0.125, 1.775, 7.502], [9.752, 9.183, 10.571], [1.341, 10.381, 5.955], [5.27, 7.155, 8.126], [6.27, 3.005, 6.52], [5.158, 4.375, 8.369], [3.378, 3.308, 10.223], [2.435, 2.164, 10.924], [6.165, 6.517, 12.937], [3.773, 2.955, 5.602], [7.704, 4.504, 8.404], [7.849, 9.724, 19.324], [4.001, 6.361, 11.419], [3.962, 6.274, 5.88], [1.108, 8.76, 7.99], [2.628, 8.161, 9.892], [6.443, 4.4, 7.373], [5.823, 9.786, 6.424], [7.312, 9.922, 5.835], [7.932, 0.488, 10.342], [1.628, 7.661, 5.654], [5.448, 5.715, 11.744], [6.437, 3.056, 11.505], [0.986, 2.712, 8.482], [5.941, 8.342, 8.981], [6.418, 5.698, 6.381], [5.719, 9.681, 8.053], [3.23, 0.856, 11.446], [1.098, 10.095, 12.304], [4.353, 1.982, 8.06], [0.433, 1.247, 5.998], [5.031, 0.62, 5.95], [8.786, 10.09, 6.388], [10.103, 9.456, 12.189], [5.168, 8.49, 10.379], [3.409, 8.781, 12.256], [1.553, 7.498, 8.892], [9.752, 8.802, 6.125], [9.444, 0.815, 5.536], [1.853, 4.984, 5.559], [10.564, 3.256, 12.313], [10.4, 5.202, 10.101], [3.782, 7.908, 10.96], [8.926, 10.449, 12.688], [1.594, 2.707, 12.197], [8.377, 1.138, 11.763], [5.771, 2.46, 10.166], [0.121, 3.906, 9.129], [8.699, 10.322, 8.003], [7.535, 8.415, 9.339], [6.334, 5.9, 10.378], [5.42, 4.138, 12.163], [0.754, 6.515, 9.824], [1.486, 1.752, 9.678], [2.088, 3.343, 7.493], [0.123, 4.699, 11.6], [8.528, 9.709, 9.531], [4.625, 3.069, 9.207], [7.742, 3.878, 11.0], [7.066, 1.874, 12.408], [5.295, 6.881, 6.524], [5.413, 9.978, 18.614], [8.515, 1.128, 24.862], [8.187, 9.878, 23.048], [5.729, 6.53, 20.773], [7.032, 9.689, 17.426], [6.52, 6.27, 18.857], [10.956, 1.133, 24.811], [5.658, 9.885, 22.852], [4.544, 8.37, 20.678], [2.73, 5.048, 19.28], [1.825, 4.628, 23.337], [3.264, 4.627, 24.864], [5.705, 8.133, 24.81], [9.661, 6.378, 24.437], [1.378, 6.663, 19.065], [8.515, 4.628, 24.866], [2.938, 2.878, 23.05], [0.8, 2.732, 20.61], [3.742, 10.626, 17.459], [4.025, 6.51, 17.997], [8.066, 3.044, 20.554], [4.442, 0.755, 20.836], [3.265, 1.127, 24.863], [0.831, 1.581, 18.669], [9.606, 7.911, 20.748], [9.599, 1.58, 20.598], [8.187, 2.88, 23.05], [4.41, 6.378, 24.438], [4.41, 9.877, 24.437], [7.075, 4.63, 23.339], [9.627, 2.157, 11.583], [10.626, 6.238, 20.793], [9.623, 9.813, 20.27], [2.937, 9.878, 23.049], [4.35, 5.049, 20.488], [7.071, 1.154, 21.265], [6.137, 2.729, 19.487], [1.689, 4.783, 21.178], [3.004, 2.973, 19.814], [6.897, 4.662, 21.259], [9.99, 3.57, 13.79], [7.761, 3.436, 15.893], [4.718, 2.786, 20.815], [1.824, 1.128, 23.338], [9.661, 2.879, 24.439], [10.956, 4.634, 24.808], [10.91, 2.886, 22.853], [1.761, 8.206, 21.28], [8.516, 8.128, 24.863], [1.825, 8.129, 23.335], [9.66, 9.878, 24.438], [3.265, 8.127, 24.862], [10.909, 9.888, 22.852], [10.908, 6.387, 22.852], [6.098, 9.914, 20.607], [7.485, 1.072, 17.233], [9.641, 4.413, 20.818], [1.418, 8.366, 17.8], [2.937, 6.377, 23.049], [2.954, 9.715, 20.841], [7.074, 8.129, 23.338], [2.655, 1.833, 16.867], [7.074, 1.128, 23.337], [2.641, 9.298, 16.497], [8.188, 6.378, 23.051], [10.956, 8.134, 24.808], [6.945, 8.122, 21.26], [4.41, 2.878, 24.439], [5.66, 2.884, 22.855], [5.705, 4.632, 24.81], [5.706, 1.13, 24.81], [5.658, 6.387, 22.854], [10.584, 3.071, 16.45], [6.9, 2.82, 17.556], [3.331, 10.527, 13.958], [6.123, 9.131, 13.908], [10.046, 8.326, 13.377], [9.299, 2.85, 15.256], [5.229, 10.087, 16.087], [6.335, 7.158, 14.706], [0.87, 4.018, 18.899], [1.268, 2.798, 17.667], [1.749, 0.988, 21.25], [5.694, 5.706, 15.578], [10.705, 7.711, 16.184], [8.558, 9.252, 15.871], [10.511, 9.434, 18.607], [9.192, 1.308, 14.996], [2.628, 9.721, 18.908], [2.718, 4.258, 17.34], [5.564, 6.187, 17.45], [5.059, 1.899, 17.202], [3.99, 3.222, 16.598], [9.47, 8.101, 15.084], [6.371, 7.764, 16.72], [8.27, 6.862, 14.883], [4.081, 3.384, 15.036], [4.314, 7.787, 14.879], [8.35, 3.35, 18.598], [4.606, 9.407, 14.603]]}, "run_times": ["melt and quench of 2 cells with the learned potential PET-MAD, 64 runs (172 atoms): 4,335 to 5,712 s each on 4 vCPUs (AMD EPYC).", "r²SCAN relaxation, 128 runs (172 atoms): 114 to 1,247 s each on 16 vCPUs (AMD EPYC, Intel Xeon).", "HSE06 single point, 4 runs (172 atoms): 740 to 2,369 s each on 16 vCPUs (AMD EPYC, Intel Xeon)."]}